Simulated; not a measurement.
{"property": "capture of carriers at a defect's level", "host": "hafnon, HfSiO₄", "formula": "HfSiO4", "space_group": "I4_1/amd", "defect": "a vacancy of Si", "symbol": "v_Si", "level": "(-2/-3)", "series": ["Capture at the levels of v_Si in hafnon, HfSiO₄", "Capture at the (-2/-3) level of v_Si in hafnon, HfSiO₄, alone and with a neighbouring defect", "Capture at the (-2/-3) level of defects on a site of Si in hafnon, HfSiO₄", "Capture at the (-2/-3) level of a vacancy on a cation's site, in several hosts"], "method": "Every value is calculated by DFT, and not measured, in our plane-wave PAW DFT code. Each is under its method's name: the screened hybrid HSE06; DD-r²SCAN, which is r²SCAN with a share of 1/ε∞ = 0.269 of unscreened exact exchange; the middle-range hybrid HISS; or plain r²SCAN, whose gap is too narrow. The cell has 180 sites, on r²SCAN's lattice, with one mean-value k-point and smooth cutoffs centred on 510 eV (HSE06 and HISS) and 540 eV (DD-r²SCAN and r²SCAN). Each charge's start came from a search of many sites, shapes and spins in r²SCAN and HSE06, on an earlier build. HSE06 relaxed those starts. To find two states that a downhill path joins, one charge's structure is then given the other charge and relaxed. Each method relaxed both states at those spins, and followed each along the line through the minima, with closed shells kept unpolarised. Lower electronic states were searched for at both minima's structures, and not at the other points. The points take a looser SCF tolerance than the default, which moved a test's energy by under 0.2 meV. Where the carrier leaves its orbital on the defect, the difference of the two curves is extended as a straight line. Levels have Kumagai and Oba's correction (Phys. Rev. B 89, 195205), and count from that method's own band edges. The ions beyond the cell are added, as a second vibration that a point charge displaces, to the relaxation energies, Huang–Rhys factors, light, barriers and cross-sections. Cross-sections follow Alkauskas, Yan and Van de Walle (Phys. Rev. B 90, 075202), on each method's anharmonic curves. All take HSE06's electron–phonon coupling with the bands within 26 meV of the edge, uncorrected for the cell's charge, and a point charge's Sommerfeld factor at HSE06's harmonic mean mass. That analysis is by our own code. There is no spin–orbit coupling, dispersion term, vibrational entropy or narrowing of the gap by vibrations.", "lab_check": {"result": "This kind missed most of the marks that were set before it was compared with measurements. Only its levels passed. The figures are HSE06's, mostly for Si, Ge and GaN, and no gate oxide or silicon nitride was checked.", "levels": "Passed in HSE06 and DD-r²SCAN, and missed in the other two. 55 of 57 were found, and missed by 0.13 eV on average (10% of the gap), and by up to 0.67. DD-r²SCAN's missed by 0.13, HISS's by 0.18 and r²SCAN's by 0.28. Differences within a host missed by 0.14 eV, which is 90% of their mean size, though those over 0.2 eV had the right sign in 93% of pairs. The only three in oxides (Ga₂O₃ and ZnO) were all about 0.4 eV too shallow (34 to 71% of their depth). HSE06's gaps of GaN and AlN are 8% too narrow, and the other hybrids' 5 to 16% too wide. Oxides' gaps may be further off.", "relaxation_energies": "Missed. 20 were too large by 0.17 eV on average (53% of the measured mean), as an offset and not a factor, and the other hybrids' were larger still. In GaN about 0.07 eV of that comes from how the measured ones are defined. Changes within a host were good to 28%, and those over 0.1 eV had the right sign in 96% of pairs. Ten phonon energies were 37% too low, largely as they leave out the ions beyond the cell.", "light": "Missed. All 16 energies were too low, by 0.45 eV on average (17%; DD-r²SCAN's missed by 12% and HISS's by 11%) and by up to 1.3 in ZnO, though changes over 0.2 eV within a host all had the right sign. Ten widths in GaN were within 11% on average, but their order was unreliable.", "cross_sections": "Missed badly. 30 of 44 got a value. The 16 that release under three times their relaxation energy were off by a median factor of 10, and by up to 10⁵. The other 14 were off by a median factor of about 6,000, and by up to 10¹⁰ or more, nearly all too low, as were all 7 at attractive centres.", "barriers": "Missed. The cross-sections' own had a value for only 11, which missed by 0.02 eV on average, or as much as their size. Of the 16 classical barriers on the curves, 8 were under 0.1 eV, and the rest were 0.12 to 2.3 eV. So a high barrier or a small cross-section here doesn't show that the real capture is slow."}, "known_error": "A random sample, of 69 levels of 25 defects, was repeated in HSE06 in a cell about twice as large, at one k-point. In gaps over 2 eV the levels moved by 0.3% of the gap on average, the relaxation energies by 1.5% of their mean and the barriers by 5% of theirs. In narrower gaps those were 1.3%, 7% and 27%, the last mostly in a few cases. Cross-sections typically moved under twofold, but at worst by over 10⁵ (in Ge). By the later, fuller set of those repeats, about one in nine distances between the minima, and one in seven Huang–Rhys factors, moved by 10% or more. Searching 26 crossings in all coordinates changed their barriers by about 20% of their mean, and lowered 5 by over 0.1 eV. In a small cell, VASP's HSE06 repeated 172 sums of the two relaxation energies to 0.3% of their mean in the wider gaps, and to 0.5% in the narrower. In one more it ended in another electronic state, and was 55% higher. A barrier that rests on an extended curve is rough. Searching 61 defects again, with three times the random moves, found a lower state at 7 of their 183 stable charges (4%).", "definitions": "Q is the mass-weighted distance along the straight line from the higher charge's minimum (x = 0) to the lower's (x = 1). A charge's relaxation energy is its energy at the other's structure above its own minimum. Its phonon energy is from the cell's curvature along Q about that minimum, and its Huang–Rhys factor counts the phonons in its relaxation. A barrier on the curves is the least classical energy at which the two states meet, with the carrier at its band's edge. Tunnelling or a crossing off the line can make a real activation energy far lower, and a repulsive centre's field adds to it. Marcus's is (released − λ)²/4λ, for the mean relaxation energy λ, where the two are within twofold. A capture is inverted if it releases more than the final charge's relaxation energy. Light's energies are vertical ones, between the level and that band's edge. They're given where they lie in the gap and both charges keep the carrier on the defect, and don't show that it glows. A width is at half height, for a Gaussian. It takes one vibration along the line for all those in the cell, and so is narrower than they would give wherever soft and stiff ones both take part. A cross-section is for direct capture by many phonons alone, into one final structure, and is the coefficient over √(3kT/m), with the density-of-states mass. It leaves out capture through excited or hydrogen-like states, other vibrations, Auger capture and light, so a real one can be far larger. The carrier is taken to be in its band, though many oxides trap holes by themselves. A host's atom between the sites, with an empty site beside it, has sometimes just swung aside by about 1 Å, with its bonds whole. A small v is a vacancy.", "notes_with_values_in_HSE06_unless_they_name_another_method": ["Some of these results are doubtful; see the notes after them."], "band_gap_eV": {"HSE06": 7.24, "DD-r²SCAN": 8.59, "HISS": 8.21, "r²SCAN": 5.99}, "level_above_valence_band_eV": {"HSE06": 2.74, "DD-r²SCAN": 3.61, "HISS": 3.48, "r²SCAN": 1.91}, "distance_between_the_minima_u½Å": {"HSE06": 4.65, "DD-r²SCAN": 4.62, "HISS": 4.64, "r²SCAN": 4.29}, "longest_move_of_an_atom_Å": {"HSE06": 0.27, "DD-r²SCAN": 0.27, "HISS": 0.27, "r²SCAN": 0.25}, "part_of_each_relaxation_energy_from_ions_beyond_the_cell_eV": 0.31, "states": [{"charge": -2, "net_spin_μB": 2, "structure_in_HSE06": "A 4-fold site of Si is empty.", "relaxation_energy_eV": {"HSE06": 1.44, "DD-r²SCAN": 1.69, "HISS": 1.75, "r²SCAN": 1.04}, "phonon_energy_meV": {"HSE06": 23, "DD-r²SCAN": 24, "HISS": 25, "r²SCAN": 22}, "Huang_Rhys_factor": {"HSE06": 52.0, "DD-r²SCAN": 60.0, "HISS": 62.0, "r²SCAN": 37.0}}, {"charge": -3, "net_spin_μB": 1, "structure_in_HSE06": "A 4-fold site of Si is empty.", "relaxation_energy_eV": {"HSE06": 1.47, "DD-r²SCAN": 1.71, "HISS": 1.75, "r²SCAN": 1.09}, "phonon_energy_meV": {"HSE06": 23, "DD-r²SCAN": 24, "HISS": 24, "r²SCAN": 22}, "Huang_Rhys_factor": {"HSE06": 54.0, "DD-r²SCAN": 61.0, "HISS": 63.0, "r²SCAN": 39.0}}], "electron_capture": {"reaction": "v_Si(-2) + e⁻ → v_Si(-3)", "centre": "repulsive", "energy_released_eV": {"HSE06": 4.5, "DD-r²SCAN": 4.97, "HISS": 4.73, "r²SCAN": 4.08}, "barrier_rests_on_an_extended_curve_in": "HSE06, DD-r²SCAN, HISS and r²SCAN", "barrier_on_the_curves_eV": {"HSE06": "1.6 to over 2.5, by where the extension begins", "r²SCAN": "over 2.5"}, "Marcus's_barrier_eV": {"HSE06": 1.59, "DD-r²SCAN": 1.57, "HISS": 1.26, "r²SCAN": 2.13}, "emitted_light_eV": {"HSE06": 3.04, "DD-r²SCAN": 3.26, "HISS": 2.98, "r²SCAN": 2.99}, "its_width_at_0_K_eV": {"DD-r²SCAN": 0.56, "HISS": 0.58, "r²SCAN": 0.45}, "absorbed_light_that_frees_the_carrier_eV": {"HSE06": 5.95, "DD-r²SCAN": 6.66, "HISS": 6.48, "r²SCAN": 5.12}, "doubts_on_the_cross_section": "A point charge overstates the repulsion of so heavy or weakly screened a carrier.", "direct_multiphonon_cross_section_at_300_K_cm²": {"DD-r²SCAN": "under 1e-24", "HISS": "under 1e-24", "r²SCAN": "under 1e-24"}, "in_HSE06": {"coupling_eV_per_u½Å": 0.0017, "coupling_taken_at": "v_Si(-3)", "Sommerfeld_factor_at_300_K": 5.9e-08}}, "hole_capture": {"reaction": "v_Si(-3) + h⁺ → v_Si(-2)", "centre": "attractive", "energy_released_eV": {"HSE06": 2.74, "DD-r²SCAN": 3.61, "HISS": 3.48, "r²SCAN": 1.91}, "barrier_rests_on_an_extended_curve_in": "HSE06, DD-r²SCAN, HISS and r²SCAN", "barrier_on_the_curves_eV": {"HSE06": "0.3 to 0.5, by where the extension begins"}, "Marcus's_barrier_eV": {"HSE06": 0.28, "DD-r²SCAN": 0.54, "HISS": 0.43, "r²SCAN": 0.17}, "emitted_light_eV": {"HSE06": 1.29, "DD-r²SCAN": 1.92, "HISS": 1.73, "r²SCAN": 0.87}, "its_width_at_0_K_eV": {"HSE06": 0.48, "DD-r²SCAN": 0.55, "HISS": 0.57}, "absorbed_light_that_frees_the_carrier_eV": {"HSE06": 4.21, "DD-r²SCAN": 5.32, "HISS": 5.23, "r²SCAN": 3.01}, "doubts_on_the_cross_section": "An attractive centre often captures much faster through its hydrogen-like states.", "direct_multiphonon_cross_section_at_300_K_cm²": {"DD-r²SCAN": 4.3e-21, "HISS": 1.5e-19, "r²SCAN": 3.1e-16}, "its_range_among_the_hybrids_in_decades": 1.5, "in_HSE06": {"coupling_eV_per_u½Å": 0.01, "coupling_taken_at": "v_Si(-3)", "Sommerfeld_factor_at_300_K": 63.0}}, "agreement_between_methods": {"the_level_lies": {"in the gap's lower half": "HSE06, DD-r²SCAN, HISS and r²SCAN"}, "the_lower_barrier_on_the_curves_is": {"the hole's": "DD-r²SCAN, HISS and r²SCAN"}, "the_electron's_capture_is": {"inverted": "HSE06, DD-r²SCAN, HISS and r²SCAN"}, "the_hole's_capture_is": {"inverted": "HSE06, DD-r²SCAN, HISS and r²SCAN"}, "range_of_λ_among_the_hybrids_as_percent_of_its_mean": 18}, "atoms_in_HSE06": {"orbital_that_takes_the_carrier": "By Löwdin's projections at x = 0.5 and one k-point, which can make like atoms differ, it has 71% on O3 (mostly p) and 6% on O5 (mostly p), and 1% on the half of the atoms that is furthest from the defect.", "bonds_and_near_distances_that_change_most_Å_from_-2_to_-3": ["Hf1–O8 2.417 → 2.689", "Hf1–O7 2.405 → 2.666", "O3–Hf1 2.130 → 1.977", "O6–Hf1 2.104 → 2.249", "Hf2–O3 2.053 → 1.909", "O9–Hf2 2.103 → 2.246", "O4–O3 3.141 → 3.003", "O4–O2 3.070 → 3.005", "O1–O3 3.065 → 3.009"], "shortest_distances_between_a_vacancy's_neighbours_Å": ["O–O 2.58 → 2.60 (2.43 in the perfect crystal)", "O–O 2.58 → 2.62 (2.43 in the perfect crystal)", "O–O 3.06 → 3.01 (2.75 in the perfect crystal)", "O–O 3.06 → 3.01 (2.75 in the perfect crystal)", "O–O 3.07 → 3.00 (2.75 in the perfect crystal)", "O–O 3.14 → 3.00 (2.75 in the perfect crystal)"], "columns": "atom | place at x = 0, in Å from the defect's middle | move to x = 1, in Å | moments at x = 0 and 1, in μB | Bader charges likewise", "nearest_atoms": ["O1 | -1.26 -0.04 -1.22 | -0.02 0.04 -0.02 | 0.03 0.01 | -1.24 -1.23", "O2 | 0.04 1.27 1.22 | 0.01 0.04 -0.10 | 0.03 0.01 | -1.24 -1.25", "O3 | 0.00 -1.31 1.27 | 0.04 0.00 -0.14 | 0.82 0.01 | -0.76 -1.24", "O4 | 1.31 0.00 -1.27 | 0.00 0.00 0.00 | 0.82 0.82 | -0.76 -0.75", "Hf1 | 0.01 0.13 2.84 | 0.01 -0.13 -0.24 | 0.01 0.00 | 2.82 2.81", "Hf2 | 0.00 -3.35 1.49 | 0.01 0.17 0.03 | 0.02 0.00 | 2.82 2.77", "O5 | 0.01 -2.06 3.36 | -0.01 -0.01 0.10 | 0.08 0.00 | -1.51 -1.57", "O6 | 0.00 2.12 3.51 | 0.00 -0.04 -0.05 | 0.00 0.00 | -1.55 -1.57", "O7 | 1.23 0.01 4.91 | 0.03 -0.02 0.05 | 0.00 0.00 | -1.55 -1.55", "O8 | -1.23 0.02 4.92 | -0.03 -0.02 0.05 | 0.00 0.00 | -1.55 -1.55", "O9 | -0.01 -5.41 1.08 | 0.01 0.03 0.02 | 0.00 0.00 | -1.54 -1.56"]}, "curves_in_HSE06": {"columns": "x | Q in u½Å | the cell's energy in eV above its own minimum, of v_Si(-2) | of v_Si(-3). Brackets mark a point that the curve leaves out, as one charge's electrons are changing their state there or before it, and a dash one that wasn't obtained.", "points": ["-1.26 | -5.85 | 2.617 | –", "-0.94 | -4.38 | 1.415 | –", "-0.63 | -2.94 | 0.614 | (2.119)", "-0.32 | -1.49 | 0.153 | (1.569)", "0.00 | 0.00 | 0.000 | (1.162)", "0.25 | 1.16 | 0.086 | 0.725", "0.50 | 2.32 | 0.332 | 0.332", "0.75 | 3.49 | 0.706 | 0.084", "1.00 | 4.65 | 1.140 | 0.000", "1.32 | 6.15 | (1.409) | 0.146", "1.65 | 7.68 | – | 0.611", "1.98 | 9.19 | – | 1.413", "2.31 | 10.73 | – | 2.616"]}, "host_crystal": {"primitive_cell_Å": ["3.2906 3.2906 2.9854", "-3.2906 -3.2906 2.9854", "3.2906 -3.2906 -2.9854"], "supercell_matrix": [[3, 1, 1], [-1, 0, 2], [-2, -3, -2]], "nearest_image_Å": 13.7, "means_over_directions_in_r²SCAN": {"optical_permittivity": 3.72, "static_permittivity": 11.6, "mean_longitudinal_optical_phonon_meV": 95}, "masses_of_one_band_and_valley_in_HSE06": {"electron": {"density_of_states": 6.1, "harmonic_mean": 2.6}, "hole": {"density_of_states": 3.6, "harmonic_mean": 2.3}}}, "notes_on_the_results": {"notes_with_values_in_HSE06_unless_they_name_another_method": ["v_Si(-2) is never the lowest charge (a negative U), by at least 0.47 eV: -1 and -4 are equal at 3.05 eV from the valence band's edge.", "In the search for starts v_Si(-2) had another spin within 0.1 eV, so its spin is undecided.", "v_Si(-3) is never the lowest charge (a negative U), by at least 0.16 eV: -1 and -4 are equal at 3.05 eV from the valence band's edge.", "In HSE06 the range of the electron's barrier includes an extension from a point at which two orbitals seem to mix, which tends to be too high.", "In HSE06 and r²SCAN the carrier changes its orbital on the defect between the minima. The curves keep to one orbital, so barriers beyond that change are less sure.", "In r²SCAN the carrier moves to other atoms on the way to the conduction band, and the curves follow it. Its first orbital might give a lower barrier."]}, "run_times": ["HSE06 relaxation and search for lower electronic states in our DFT code, 2 runs (179 atoms): 33 to 48 s each on one H200.", "HSE06 relaxation and search for lower electronic states in our DFT code (179 atoms): 52 s on one H100.", "HSE06 in our DFT code: both charges' relaxations, the points of both curves, and the searches for lower electronic states (179 atoms): 315 s on one H200.", "HSE06 relaxation of the perfect supercell, and band edges in the primitive cell, in our DFT code (180 atoms): 23 s on one H200.", "HSE06 electron–phonon couplings with the band edges in our DFT code (179 atoms): 346 s on one H200.", "DD-r²SCAN in our DFT code: both charges' relaxations, the points of both curves, and the searches for lower electronic states (179 atoms): 486 s on one H200.", "DD-r²SCAN relaxation of the perfect supercell, and band edges in the primitive cell, in our DFT code (180 atoms): 21 s on one H200.", "HISS in our DFT code: both charges' relaxations, the points of both curves, and the searches for lower electronic states (179 atoms): 544 s on one H200.", "HISS relaxation of the perfect supercell, and band edges in the primitive cell, in our DFT code (180 atoms): 57 s on one H200.", "r²SCAN in our DFT code: both charges' relaxations, the points of both curves, and the searches for lower electronic states (179 atoms): 1,523 s on 32 vCPUs (AMD EPYC).", "r²SCAN relaxation of the perfect supercell, and band edges in the primitive cell, in our DFT code (180 atoms): 29 s on 32 vCPUs (AMD EPYC)."]}